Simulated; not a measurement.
{"formula": "Cs2PbS2", "space_group": "P2_1/c", "property": "spin–orbit splittings at the band edges", "method": {"name": "r²SCAN with spin–orbit coupling", "program": "dft", "known_error": "In our tests on 11 semiconductors with no atom heavier than tellurium, r²SCAN's split-off energies were typically 5% under the measured ones (in Carrier and Wei, arXiv:cond-mat/0403409), while its gaps are usually too narrow, and its spin splittings have had only one test against measurement (Sakano et al., arXiv:1205.3005)."}, "notes": ["The bands, and so the gap, were made self-consistent with spin–orbit coupling, with no atom moved.", "The crystal has an inversion, which with time reversal keeps every level twofold, so no band's spins are split.", "The remaining notes are on the crystal's structure and ground state.", "The gap in r²SCAN+rVV10 is typically 20 to 30% too narrow, by our tests.", "With spin–orbit coupling a gap in r²SCAN+rVV10 is usually too narrow, so it needn't be nearer the real one than the gap without."], "caution": "The crystal's structure or ground state is in some doubt; see the notes after the results.", "structure": {"cell": {"a": 10.095, "b": 8.684, "c": 8.986, "beta": 107.46}, "sites": [["Cs", "4e", 0.0566, 0.2137, 0.0326], ["Cs", "4e", 0.3162, 0.6459, 0.9748], ["Pb", "4e", 0.3563, 0.1274, 0.8843], ["S", "4e", 0.1391, 0.5454, 0.2526], ["S", "4e", 0.432, 0.4874, 0.6776]], "relaxed_in": "r²SCAN+rVV10", "starting_structure": "a calculated one from the Alexandria database"}, "values": {"r²SCAN_gap_without_the_coupling_eV": 2.06, "r²SCAN_gap_with_the_coupling_eV": 1.87, "valence_top_at": "Γ", "conduction_bottom_at": "Γ", "valence_spin_splitting_meV": 0, "valence_spin_splitting_coefficient_α_eV_Å": 0, "conduction_spin_splitting_meV": 0, "conduction_spin_splitting_coefficient_α_eV_Å": 0}, "ground_state": {"method": "r²SCAN+rVV10", "program": "dft", "energy_above_hull_meV_per_atom": 4, "magnetic_order": "none"}, "notes_on_the_results": {"notes": ["Without the coupling, neither edge is a threefold level that lies clear of the other bands, so no split-off energy is given.", "The remaining notes are on the crystal's structure and ground state.", "The crystal's relaxation moved far from the starting structure."]}, "run_times": {"this_property": ["r²SCAN single point (20 atoms, 18 k-points): 21 s on 4 vCPUs (Intel Xeon).", "r²SCAN single point (20 atoms, 60 k-points): 8 s on 16 vCPUs (AMD EPYC).", "r²SCAN single point with band energies (20 atoms, 18 k-points, bands at 59 k-points): 13 s on 16 vCPUs (AMD EPYC).", "r²SCAN single point with band energies (20 atoms, 18 k-points, bands at 5 k-points): 26 s on 4 vCPUs (Intel Xeon).", "r²SCAN+SOC single point with band energies (20 atoms, 18 k-points, with a search for the band edges over many further k-points): 18 s on 16 vCPUs (AMD EPYC).", "Together these used 14 vCPU-minutes."]}}